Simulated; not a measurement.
{"formula": "Rb4Ag3Cl10", "space_group": "I4/mmm", "property": "Bader charges", "method": {"name": "r²SCAN+rVV10, with Bader's analysis of the density", "program": "our DFT code", "known_error": "In our tests on over 100 crystals, our DFT code's and VASP's mean charges of an element differed by 0.01 e in the median, and by about 0.3 e at most, in perchlorates, where our DFT code's match a calculation with all the electrons."}, "notes": ["Sites are numbered by element in the order of the structure's list, and are given only where an element's atoms differ by 0.05 e or more.", "A Bader charge is not an oxidation state: in a salt it's usually smaller, and in an alloy it also counts how the atoms share the space.", "Our own script averages the atoms' charges, and gives any maximum of the density on a bond between two like atoms of a non-metal or metalloid to those atoms.", "Electrons between the atoms, as in an electride, count as an atom's unless the density has a maximum there."], "caution": "The crystal's structure or ground state is in some doubt; see the notes after the results.", "values": {"mean_charges_e": {"Rb": 0.88, "Ag": 0.83, "Cl": -0.6}, "charges_of_unlike_sites_e": {"Cl1": -0.58, "Cl2": -0.56, "Cl3": -0.71, "Cl4": -0.58}, "mean_basin_volumes_Å3": {"Rb": 27.9, "Ag": 15.4, "Cl": 29.7}}, "structure": {"cell": {"a": 5.044, "c": 36.155}, "sites": [["Rb", "4e", 0, 0, 0.3002], ["Rb", "4e", 0, 0, 0.4318], ["Ag", "2a", 0, 0, 0], ["Ag", "4e", 0, 0, 0.1399], ["Cl", "4c", 0, 0.5, 0], ["Cl", "4e", 0, 0, 0.0694], ["Cl", "4e", 0, 0, 0.2109], ["Cl", "8g", 0, 0.5, 0.1371]], "relaxed_in": "r²SCAN+rVV10", "starting_structure": "a calculated one from the Alexandria database"}, "ground_state": {"method": "r²SCAN+rVV10", "program": "our DFT code", "energy_above_hull_meV_per_atom": 4, "magnetic_order": "none"}, "notes_on_the_results": {"notes": ["The remaining notes are on the crystal's structure and ground state.", "By the formula's charges, there are holes on its Ag or its anions, which r²SCAN+rVV10 may spread too far. So the real crystal may have moments or a gap, as most other salts with such holes do in our calculations."]}, "run_times": {"this_property": ["Our DFT code, r²SCAN+rVV10 single point with Bader charges (17 atoms, 200 k-points): 12 s on 16 vCPUs (AMD EPYC)."]}}